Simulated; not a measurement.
{"formula": "NdEr3S6", "space_group": "P2_1/m", "property": "point defect", "of": {"defect": "Mg on Nd's site"}, "method": {"name": "DD-RSH-CAM supercell at one k-point, with the atoms held where r²SCAN left them after a search in PBEsol, and corrected for its size", "program": "VASP 6.6.1, with our DFT code for the band gap and the permittivities, and pydefect 0.10.1 for the correction", "known_error": "Four deep acceptors' levels were 0.4 to 1.2 eV deeper than measured."}, "notes": ["Charges from +1 to −1 were calculated, in a supercell of 60 atoms whose images lie 11.0 Å apart. There, at one mean-value k-point, away from Γ, VASP relaxed ten defect structures with PBEsol, and then, with r²SCAN, the best at each charge that the defect held. A relaxation stops, often at its first step in the second functional, once it is predicted to gain under 4 meV more in the first or 8 meV in the second, and that gain is counted. One that runs out of steps may have up to 50 meV left. The size correction (after Kumagai and Oba) uses a static permittivity of 14.3 to 16.9 by axis.", "This Mg has no valence electron left to give once the defect's charge is −1, so at +1 the further holes are on the host's atoms. Only the nearest neighbours are listed, so longer bonds may be left out.", "The remaining notes are on the crystal's structure and ground state.", "Nd and Er are calculated as trivalent, with their 4f electrons held in the core, so those moments and levels are left out. Their PAW files are pslibrary's, regenerated with an added f projector that was set by agreement with VASP.", "The gap in r²SCAN is typically 20 to 30% too narrow, by our tests."], "structure": {"cell": {"a": 10.992, "b": 3.952, "c": 11.262, "beta": 108.85}, "sites": [["Nd", "2e", 0.0492, 0.25, 0.1952], ["Er", "2e", 0.1614, 0.25, 0.5868], ["Er", "2e", 0.4412, 0.25, 0.3328], ["Er", "2e", 0.6801, 0.25, 0.0019], ["S", "2e", 0.1186, 0.25, 0.9635], ["S", "2e", 0.3944, 0.25, 0.5584], ["S", "2e", 0.4777, 0.25, 0.1117], ["S", "2e", 0.7343, 0.25, 0.7719], ["S", "2e", 0.8027, 0.25, 0.2513], ["S", "2e", 0.9182, 0.25, 0.5932]], "relaxed_in": "r²SCAN", "starting_structure": "a calculated one from the Materials Project"}, "values": {"host_band_gap_eV": 2.11, "stable_charges": [1, -1], "transition_levels": [{"charges": "+1/-1", "above_valence_band_eV": 0.76, "below_conduction_band_eV": 1.35}]}, "ground_state": {"method": "r²SCAN", "program": "our DFT code", "energy_above_hull_meV_per_atom": 0, "magnetic_order_without_4f_moments": "none"}, "notes_on_the_results": {"notes": ["VASP then ran DD-RSH-CAM on three of the defect's structures and on the perfect cell, with the atoms held. Those are the states that were stable in r²SCAN or might become so, and the hybrid hasn't tested any other charge. The valence-band top is the perfect cell's highest level, moved by r²SCAN's step from its k-point to the true top, and the gap of 2.1 eV is DD-RSH-CAM's by our DFT code. The 4f electrons of Nd and Er are held in the core, so any band edge, level or trapping that they would bring is left out. DD-RSH-CAM's share of exact exchange falls from 100% at short range to 16% at long range, which is the inverse of the crystal's electronic permittivity, and is half way between at 0.4 Å.", "As the Fermi level rises through the gap, the defect's charge goes from +1 to −1. (+1/−1) lies 0.76 eV above the valence-band top and 1.35 eV below the conduction-band bottom. It takes more than one electron at once (negative U), and there the charge 0 lies 0.43 eV higher.", "Counting from the valence-band top, the study from r²SCAN's energies, in HSE06's gap of 1.8 eV, has (+1/−1) at 0.45 eV. That puts (+1/−1) 1.35 eV below HSE06's conduction-band bottom.", "At a charge of −1, it has 4 S at 2.53 to 2.83 Å, where Nd had 8 S at 2.89 to 3.03 Å (of which 4 S are now 3.35 to 3.58 Å away), and lies 0.6 Å off the site. At a charge of +1, it has 5 S at 2.48 to 3.07 Å, where Nd had 8 S at 2.89 to 3.03 Å (of which 3 S are now 3.23 to 3.92 Å away), and lies 0.8 Å off the site, and one S atom has moved 1.1 Å towards the defect's site, and two S have formed a bond of 2.11 Å."]}, "run_times": {"this_property": ["Our DFT code, r²SCAN DFPT permittivity and Born charges with their ground state (20 atoms, 48 k-points, 336-point k-mesh for the field's response in a reduced basis): 9.8 min on 16 vCPUs (AMD EPYC).", "Our DFT code, RPA@r²SCAN dielectric matrix at one q-point with its ground state (20 atoms, 2 k-points, 1,932 empty bands, 150 eV screening cutoff): 2.1 min on 16 vCPUs (Intel Xeon).", "Our DFT code, DD-RSH-CAM single point (20 atoms, 48 k-points): 4.4 min on 32 vCPUs (Intel Xeon).", "Our DFT code, r²SCAN single point (20 atoms, 24 k-points): 19 s on 4 vCPUs (Intel Xeon).", "Our DFT code, HSE06 single point (20 atoms, 48 k-points): 1.9 min on 32 vCPUs (AMD EPYC).", "Our DFT code, r²SCAN single point with band energies (20 atoms, 48 k-points, bands at 4 k-points): 24 s on 4 vCPUs (Intel Xeon).", "Our DFT code, r²SCAN DFPT Γ-point phonons, permittivity and Born charges with their ground state (20 atoms, 48 k-points, 336-point k-mesh for the field's response in a reduced basis): 34 min on 16 vCPUs (Intel Xeon).", "pydefect, finite-size charge corrections, 20 runs: 2 to 4 s each on 4 vCPUs (AMD EPYC), summing to 54 s.", "Its runs, timed or not, include those on the perfect crystal, and the semilocal search for the defect's structures."]}}